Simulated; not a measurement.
{"step": "N–H + H′₂ → N–H′ + HH′", "site": "a dangling bond on N, backed by two Ga and one Al", "place": "1.0 Å into the Al₀.₂₅Ga₀.₇₅N from interface 2, the N face, (000-1), of Al₀.₂₅Ga₀.₇₅N under Si₃N₄", "stack": "Si₃N₄ on the polar faces of Al₀.₂₅Ga₀.₇₅N", "series": ["the step X–H + H′₂ → X–H′ + HH′ (X is the site's own atom), at the dangling bonds in a stack of Si₃N₄ on the polar faces of Al₀.₂₅Ga₀.₇₅N"], "model": "The clean cell has 292 atoms and is 11.5 × 11.5 Å in the plane. It repeats 12 Å of Al₀.₂₅Ga₀.₇₅N and 11 Å of amorphous Si₃N₄, with no vacuum. In the plane the Al₀.₂₅Ga₀.₇₅N has r²SCAN's lattice constant of GaN (a = 3.184 Å). About a quarter of each plane's cations are Al, at random, but its band edges are an ordered alloy's. The film is one small network of about 3.0 g/cm³, which stands in for the glass. 10% of its atoms are H, which its band edges and permittivity leave out. Interface 1 has ten Ga–N and three Al–N bonds to the film. Interface 2 has seven N–Si bonds to the film, with three threefold N atoms left unbonded to it. Both faces' bonding was chosen by counting electrons, to fill every bond and to offset the crystal's polarisation. In r²SCAN the highest filled level, which lies mostly on N in the film, is 0.5 eV over the channel's valence edge. The cell has one twofold N atom, five fourfold N atoms and one fivefold Si atom. The cell has the bonds of a model of Si₃N₄ on the polar faces of GaN. That is one of 48 networks that were annealed by switching bonds under a model of springs, with 21 H atoms on chosen sorts of site. The learned potential PET-MAD relaxed the lowest, and r²SCAN chose among eight for a low energy, a clean gap, a small field in the channel and a usual density. The cell was aged until 47 anneals and pushes with PET-MAD proposed nothing that r²SCAN put 0.01 eV lower. r²SCAN then relaxed its atoms and its period. A real interface has many local structures, and this is only one.", "method": "Plane-wave PAW DFT in our DFT code, with waves that fade out about a cutoff of 510 eV and end at 561, the one k-point (¼, ¼, ¼) and 0.01 eV of Gaussian smearing. A model of springs sketched routes for this step, with its possible partners and the sides from which they meet. PET-MAD and another learned potential followed those, and proposed 3 routes. The meta-GGA r²SCAN took a single point at each one's top, and relaxed the ends of each, with all atoms free in a fixed lattice. It ran a climbing-image nudged elastic band of five inner images on 2 of them, and the one with about the lowest top is given, with a preference for the named bonds and for low ends. The screened hybrid HSE06 then relaxed that route's ends and band again. The values in the double range-separated hybrid HISS are single points on HSE06's structures. The values in r²SCAN+rVV10 and the GGA RPBE are single points on r²SCAN's structures. The periodic images of each stage's fitted dipole are removed by this study's own model of layered dielectrics. Every functional's start, top and end were solved with a search for lower electronic states. This is one step at one site of one model, and another mechanism can be lower. The energies have no vibrations, tunnelling or temperature.", "known_errors": "Against 10 measured activation energies of H₂'s reaction with dangling bonds and of the H's loss, with zero-point terms, HSE06 was 0.35 eV off on average (16% of their size). That missed our marks, but beat predicting no change between like cases. The others' mean misses were: HISS 0.36 eV (17%), r²SCAN 0.39 eV (18%). At the Si and Ge of a channel, its barriers counted from H₂ in the gas were on average 0.33 eV too low (21%), and its energies to free an H atom 0.48 eV too high (18%). Some of the measured barriers count from H₂ dissolved in the oxide, which could move that first error by 0.1 eV (6%) either way. Those are all in Si, SiGe, SiC or SiO₂, and no other material's, passivant's or step's energy was checked. In 162 cases drawn at random, a wider search from another seed found a top over 0.1 eV lower in r²SCAN for 11, by up to 1.05 eV (65% of its barrier). In 124 cases, VASP's r²SCAN barrier on the same structures differed by 0.01 eV on average (0.9%).", "notes": ["In HSE06 and r²SCAN the program warned that an end may lie above its minimum, which would make the barrier from it too low.", "In HSE06 the path passes a well of at least 0.73 eV, so it is more than one step, and only one of its tops was climbed.", "In HSE06 and r²SCAN the path dips at least 0.46 eV under its end on that side of the top, so the barrier from that dip is higher.", "In r²SCAN the path passes a well of at least 0.65 eV, so it is more than one step, and only one of its tops was climbed."], "conventions": "The reaction energy is the end's less the start's. Each is this route's own local minimum, with the reactants or the products side by side, and their lowest form can lie well under it. Atoms keep their numbers in the clean stack, but for added ones and the site's own H, which follow those, and z runs across the layers. Each near atom is given in one periodic image, so a bond may cross the cell's edge. An IAO charge is an atom's charge in our DFT code's intrinsic atomic orbitals.", "bonds_in_HSE06": {"broken": ["N14–H293", "H294–H295"], "formed": ["N14–H294", "H293–H295"]}, "barrier_eV": {"HSE06": 1.56, "HISS": 1.68, "r²SCAN": 1.57, "r²SCAN+rVV10": 1.57, "RPBE": 1.6}, "reverse_barrier_eV": {"HSE06": 1.56, "HISS": 1.68, "r²SCAN": 1.57, "r²SCAN+rVV10": 1.57, "RPBE": 1.6}, "reaction_energy_eV": {"HSE06": 0.0, "HISS": 0.0, "r²SCAN": 0.0, "r²SCAN+rVV10": 0.0, "RPBE": 0.0}, "eV over the neutral passivated site alone and H₂ in the gas": {"start": {"HSE06": 0.88, "HISS": 0.81, "r²SCAN": 0.83, "r²SCAN+rVV10": 0.72, "RPBE": 1.22}, "top": {"HSE06": 2.45, "HISS": 2.49, "r²SCAN": 2.41, "r²SCAN+rVV10": 2.3, "RPBE": 2.83}, "end": {"HSE06": 0.88, "HISS": 0.81, "r²SCAN": 0.83, "r²SCAN+rVV10": 0.72, "RPBE": 1.22}}, "agreement_of_the_functionals": {"spread_of_the_barrier": "0.12 eV, or 8% of HSE06's barrier", "all_give_the_reaction_energy_one_sign": true}, "paths": {"HSE06": {"distance_along_it_angstrom": [0.0, 1.97, 3.66, 5.46, 7.0, 8.58, 10.29], "uncorrected_energy_eV": [0.0, 0.96, 1.57, -0.05, -0.46, 0.27, 0.0], "lengths_angstrom": {"N14–H293": [1.01, 1.01, 1.23, 2.58, 3.07, 3.17, 3.28], "N14–H294": [3.27, 2.66, 2.59, 2.47, 2.45, 1.75, 1.01], "H293–H295": [3.25, 2.25, 1.08, 0.74, 0.74, 0.74, 0.74], "H294–H295": [0.74, 1.18, 2.25, 2.76, 3.24, 2.95, 3.25]}}, "r²SCAN": {"distance_along_it_angstrom": [0.0, 2.11, 3.66, 5.74, 6.92, 8.36, 10.06], "uncorrected_energy_eV": [0.0, 1.01, 1.58, -0.23, -0.46, 0.19, 0.0], "lengths_angstrom": {"N14–H293": [1.01, 1.01, 1.23, 2.71, 3.06, 3.12, 3.27], "N14–H294": [3.27, 2.6, 2.59, 2.46, 2.45, 1.79, 1.01], "H293–H295": [3.25, 2.2, 1.08, 0.74, 0.74, 0.74, 0.74], "H294–H295": [0.74, 1.25, 2.24, 2.88, 3.21, 2.84, 3.25]}}}, "hydrogen's_vibrations_in_r²SCAN": {"moving_atoms_with_all_others_held": ["H293", "H294", "H295"], "harmonic_modes_per_cm": {"start": [317, 457, 546, 628, 739, 782, 883, 3411, 4328], "top": ["1241i", 555, 911, 1148, 1227, 1348, 1441, 1862, 3432], "end": [327, 474, 552, 643, 739, 783, 884, 3411, 4314]}, "zero_point_energy_to_add_eV": {"barrier": {"H": -0.01, "D": -0.007}, "reverse_barrier": {"H": -0.012, "D": -0.009}, "reaction_energy": {"H": 0.002, "D": 0.002}}}, "rates": {"about": "Estimates as (kT/h) exp(−barrier/kT), with any zero-point term above, and with no entropy or tunnelling. They are for atoms that already lie as at that end, so the supply of a reactant isn't in them. A barrier under 0.15 eV has none, nor has a path with no top between its ends, or an end that is held or that lies over a dip. The isotope ratio is from the harmonic partition functions of the modes above. An error of 0.1 eV is a factor of 18 at 125 °C, and of 6 at 400 °C.", "forward at 125 °C": {"log10_per_second": {"HSE06": -6.7, "HISS": -8.2, "r²SCAN": -6.8, "r²SCAN+rVV10": -6.8, "RPBE": -7.2}, "spread_in_decades": 1.5, "rate_over_that_with_D_for_every_moving_H": 1.9}, "forward at 400 °C": {"log10_per_second": {"HSE06": 1.5, "HISS": 0.6, "r²SCAN": 1.5, "r²SCAN+rVV10": 1.5, "RPBE": 1.2}, "spread_in_decades": 0.9, "rate_over_that_with_D_for_every_moving_H": 1.9}}, "electrons_in_HSE06": {"gap of Al₀.₂₅Ga₀.₇₅N, eV": 3.72, "start": {"iao_charges": {"H293": 0.28, "H294": -0.01, "H295": -0.01, "N14": -0.86}}, "top": {"iao_charges": {"H293": 0.21, "H294": 0.28, "H295": -0.27, "N14": -0.95}, "localised orbitals over the valence edge of Al₀.₂₅Ga₀.₇₅N": [{"eV": 1.39, "spin": "both", "filling": 1.0, "largest_shares": {"H295": 0.34, "N14": 0.15, "H293": 0.07, "N11": 0.06}}]}, "end": {"iao_charges": {"H293": -0.01, "H294": 0.28, "H295": -0.01, "N14": -0.86}}}, "ends_in_HSE06": {"start": [{"atom": "H293", "bonds_angstrom": {"N14": 1.01}}, {"atom": "H294", "bonds_angstrom": {"H295": 0.743}}, {"atom": "H295", "bonds_angstrom": {"H294": 0.743}}, {"atom": "N14", "bonds_angstrom": {"H293": 1.01, "Al30": 1.891, "Ga27": 1.932, "Ga19": 1.954}, "bond_angles_degrees": [97.8, 99.1, 111.6, 112.8, 115.1, 117.4]}], "end": [{"atom": "H293", "bonds_angstrom": {"H295": 0.743}}, {"atom": "H294", "bonds_angstrom": {"N14": 1.01}}, {"atom": "H295", "bonds_angstrom": {"H293": 0.743}}, {"atom": "N14", "bonds_angstrom": {"H294": 1.01, "Al30": 1.891, "Ga27": 1.932, "Ga19": 1.954}, "bond_angles_degrees": [97.9, 99.1, 111.6, 112.8, 115.1, 117.4]}]}, "near_atoms_in_HSE06_angstrom": {"start": {"H295": [-0.49, -1.14, -0.99], "H293": [0.45, 1.64, 0.4], "H163": [-1.58, -0.58, 0.34], "Ga27": [0.15, -0.04, 1.95], "H174": [1.43, -1.19, 0.32], "H294": [-0.05, -0.57, -0.83], "N14": [0.63, 1.75, 1.39], "N173": [1.81, 0.42, -1.27], "N11": [-1.61, -0.63, 1.35], "N263": [-0.98, 1.73, -1.15], "N13": [1.47, -1.3, 1.33], "Si204": [0.77, 1.71, -1.65], "H168": [-1.31, -2.46, -1.0], "Si230": [2.2, -1.02, -2.08], "Ga19": [-0.74, 3.07, 1.81], "Al30": [2.41, 2.3, 1.7], "N271": [-1.63, -0.52, -3.29], "N252": [0.98, -1.55, -3.27], "Si167": [-0.81, -3.76, -0.58], "N183": [1.39, 3.36, -1.41], "H184": [0.57, 3.92, -1.14], "Ga59": [0.62, 1.77, 4.37], "N45": [2.39, 2.27, 3.63]}, "top, those over 0.1 Å from the start": {"H295": [0.0, 0.0, 0.0], "H293": [0.3, 0.96, 0.39], "H163": [-1.65, -0.66, 0.4], "Ga27": [0.11, -0.11, 1.84], "H174": [1.42, -1.37, 0.36], "H294": [2.16, 0.46, -0.41], "N14": [0.66, 1.74, 1.28], "N11": [-1.73, -0.69, 1.41], "N263": [-1.05, 1.81, -1.21], "N13": [1.52, -1.38, 1.36], "Si204": [0.65, 1.79, -1.6], "H168": [-1.08, -2.31, -0.97], "Si230": [2.2, -1.1, -2.14], "Ga19": [-0.69, 3.02, 1.73], "H184": [0.58, 3.95, -1.01]}, "end, those over 0.1 Å from the start": {"H293": [-0.06, -0.57, -0.83], "H294": [0.45, 1.64, 0.4]}}, "other_routes_in_r²SCAN": ["Its top lies 0.29 eV under the given one's, and in it N14–Si204 also forms, N173–H294 also forms, N263–H293 also forms, N14–H294 doesn't change as named and H293–H295 doesn't change as named."], "run_times": ["r²SCAN relaxation in our DFT code (292 atoms): 58 s on 16 vCPUs (AMD EPYC).", "r²SCAN single point with a search for lower states in our DFT code, 4 runs (292 to 294 atoms): 137 to 589 s each on 16 vCPUs (AMD EPYC, Intel Xeon).", "sketches of the reaction's routes from a model of springs: 5 s on 2 vCPUs (AMD EPYC).", "searches for saddles and their ends with a learned potential, and not DFT (294 atoms): 68 s on one shared H100.", "r²SCAN single point in our DFT code, 3 runs (294 atoms): 44 to 110 s each on 16 vCPUs (AMD EPYC, AMD EPYC 9755, AMD EPYC 9R45).", "r²SCAN relaxation of a reaction's end in our DFT code, 8 runs (294 atoms): 79 to 272 s each on 16 vCPUs (AMD EPYC, Intel Xeon).", "search of the reaction's routes with the learned potential PET-MAD (294 atoms): 1,152 s on 16 vCPUs (Intel Xeon).", "r²SCAN elastic band in our DFT code, 2 runs (294 atoms): 1,689 to 2,120 s each on 16 vCPUs (AMD EPYC, Intel Xeon).", "HSE06 relaxation in our DFT code (292 atoms): 342 s on 16 vCPUs (AMD EPYC).", "HSE06 single point with a search for lower states in our DFT code (292 atoms): 37 s on one H200.", "HSE06 relaxation of a reaction's end in our DFT code, 2 runs (294 atoms): 371 to 1,021 s each on 16 vCPUs (Intel Xeon).", "HSE06 elastic band in our DFT code (294 atoms): 4,631 s on 32 vCPUs (Intel Xeon).", "HSE06 single point with a search for lower states in our DFT code, 3 runs (294 atoms): 35 to 36 s each on one H100.", "HISS single point with a search for lower states in our DFT code, 3 runs (294 atoms): 50 to 52 s each on one H100.", "HISS single point with a search for lower states in our DFT code (292 atoms): 59 s on one H200.", "RPBE single point with a search for lower states in our DFT code, 4 runs (292 to 294 atoms): 109 to 363 s each on 16 vCPUs (AMD EPYC, Intel Xeon).", "r²SCAN+rVV10 single point with a search for lower states in our DFT code, 4 runs (292 to 294 atoms): 209 to 325 s each on 16 vCPUs (Intel Xeon).", "r²SCAN displacements of hydrogen in our DFT code, 3 runs (294 atoms): 764 to 1,196 s each on 16 vCPUs (Intel Xeon)."]}